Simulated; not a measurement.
{"formula": "ZnSb2F8", "space_group": "C2/m", "property": "one free layer's structure and bands, and the energy to peel it off the crystal", "method": {"name": "r²SCAN+rVV10, with HSE06 for the gap that is marked so", "program": "dft", "known_error": "In our tests its exfoliation energies lay within the wide scatter of measurements for three crystals and 35% under the one measurement for a fourth, the gaps of 11 monolayers were on average a fifth narrower than tunnelling spectra give on a substrate (which itself narrows them), and the ionisation energies of three dichalcogenides were within 0.15 eV of the usual values on a substrate, so that with the narrow gaps their affinities came out 0.4 to 0.6 eV too large, while wide-gap BN's ionisation energy was 1.5 eV too small. Those tests were all without HSE06."}, "notes": ["Energies are for each Å² that the layer has in the crystal.", "Here k is in the reciprocal vectors of the layer's cell.", "The layer's other figures leave out spin–orbit coupling.", "The shortest contact between the crystal's layers is F–F.", "The layer was relaxed with about 14 Å of vacuum between its images, keeping its symmetry, and wasn't tested for distortions or unstable vibrations. Its cell is converged to about 0.3% by its stress, with any steps made between relaxations in fixed cells.", "The space group and the ground state are the bulk crystal's, as are the sizes of the errors in the later notes, though their warnings about the method hold for the layer too.", "The remaining notes are on the crystal's structure and ground state.", "The gap of a halide in r²SCAN+rVV10 is typically 25 to 35% too narrow, by our tests."], "caution": "Some of these results are doubtful; see the notes after them.", "values": {"exfoliation_energy_meV_per_Å2": 23.7, "exfoliation_energy_meV_per_atom": 69, "exfoliation_energy_without_relaxing_the_layer_meV_per_Å2": 29.1, "layer_band_gap_eV": 5.22, "layer_gap_is_direct": true, "layer_valence_top_at": "k = (0.5, 0)", "layer_conduction_bottom_at": "k = (0.5, 0)", "layer_band_gap_hse06_eV": 6.13, "layer_band_gap_with_spin_orbit_eV": 5.18, "layer_ionisation_energy_eV": 6.8, "layer_electron_affinity_eV": 1.58, "layer_magnetic_order": "none", "layer_thickness_between_outermost_nuclei_Å": 3.01, "layer_strain_when_freed_percent": {"least": -2.8, "greatest": -1.2}, "layer_spacing_in_the_crystal_Å": 4.87, "shortest_contact_between_layers_Å": 2.81}, "structure": {"free_layer": {"layer_group_in_its_standard_setting": "c2/m11", "cell": {"a": 5.632, "b": 5.632, "gamma": 105.26}, "columns": ["element", "x", "y", "height_Å"], "atoms": [["Zn", 0.0, 0.0, 0.0], ["Sb", 0.6042, 0.3957, -1.504], ["Sb", 0.3957, 0.6042, 1.504], ["F", 0.8269, 0.1731, -1.382], ["F", 0.3089, 0.1014, -1.082], ["F", 0.8986, 0.6911, -1.082], ["F", 0.3767, 0.6233, -0.49], ["F", 0.6233, 0.3767, 0.49], ["F", 0.1014, 0.3089, 1.082], ["F", 0.6911, 0.8986, 1.082], ["F", 0.1731, 0.8269, 1.382]], "relaxed_in": "r²SCAN+rVV10"}, "bulk_crystal": {"cell": {"a": 9.212, "b": 6.92, "c": 5.092, "beta": 107.15}, "sites": [["Zn", "2a", 0, 0, 0], ["Sb", "4i", 0.337, 0, 0.688], ["F", "4i", 0.1293, 0, 0.7305], ["F", "4i", 0.3919, 0, 0.0964], ["F", "8j", 0.142, 0.1985, 0.229]], "relaxed_in": "r²SCAN+rVV10", "starting_structure": "a calculated one from the Alexandria database"}}, "ground_state": {"method": "r²SCAN+rVV10", "program": "dft", "energy_above_hull_meV_per_atom": 24, "magnetic_order": "none"}, "notes_on_the_results": {"notes": ["Where the edges lie is less sure than the gap, since other valleys may come close.", "In HSE06, by the DFT code, at the same positions and without spin–orbit coupling, the layer's gap is 6.13 eV, direct or nearly so. The crystal's gap in HSE06 is 5.77 eV.", "In the DFT code's r²SCAN+rVV10, the layer's gap is 5.18 eV with spin–orbit coupling and 5.22 eV without."]}, "run_times": {"this_property": ["r²SCAN+rVV10 single point, 9 runs (11 atoms): from 9 s to 11 s (both of those: 96 k-points) on 4 vCPUs (AMD EPYC), summing to 89 s.", "r²SCAN+rVV10 relaxation in a fixed cell, 5 runs (11 atoms, 16 k-points, cell with vacuum): from 6 s to 12 s (both of those: 6 steps) on 16 vCPUs (AMD EPYC), summing to 46 s.", "r²SCAN+rVV10 single point with band energies, 4 runs (11 atoms, 16 k-points, cell with vacuum): from 6 s (bands at 30 k-points) to 11 s (bands at 49 k-points) on 16 vCPUs (AMD EPYC), summing to 35 s.", "HSE06 single point with band energies, 2 runs (11 atoms): 15 s (36 k-points, bands at 4 k-points) and 20 s (15 k-points, bands at 3 k-points) on 16 vCPUs (AMD EPYC).", "r²SCAN+rVV10+SOC single point with band energies (11 atoms, 15 k-points, bands at 10 k-points): 11 s on 16 vCPUs (AMD EPYC).", "Together these used 40 vCPU-minutes."]}}